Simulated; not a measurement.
{"formula": "HfZrAu6", "space_group": "Pmm2", "property": "electric field gradients and quadrupole couplings", "method": {"name": "r²SCAN", "program": "dft", "known_error": "These runs use's own PAW data, which differ from the ground state's."}, "notes": ["The gradients are for atoms at rest. Vzz is the tensor's principal value of largest size. A coupling is the size of eQVzz/h, for the isotope's tabulated quadrupole moment Q (Stone, IAEA, INDC(NDS)-0833, 2021). A site's number counts its element's sites in the structure's order.", "Spin–orbit coupling is left out, which can move the gradients at and beside Hf and Au. In our tests it moved some heavy elements' by next to nothing, and Bi's in Bi₂Se₃ by over half."], "caution": "Some of these results are doubtful; see the notes after them.", "values": {"sites": {"Hf": {"Vzz_1e21_V_per_m2": 1.0, "asymmetry": 0.85, "isotope": "177Hf", "quadrupole_coupling_size_MHz": 81.4, "highest_NQR_line_MHz": 16.1}, "Zr": {"Vzz_1e21_V_per_m2": 1.08, "asymmetry": 0.07, "isotope": "91Zr", "quadrupole_coupling_size_MHz": 4.58, "highest_NQR_line_MHz": 1.37}, "Au1": {"Vzz_1e21_V_per_m2": 10.1, "asymmetry": 0.48, "Vzz_axis": "along a", "isotope": "197Au", "quadrupole_coupling_size_MHz": 134, "highest_NQR_line_MHz": 69.6}, "Au2": {"Vzz_1e21_V_per_m2": 10.3, "asymmetry": 0.58, "Vzz_axis": "along a", "isotope": "197Au", "quadrupole_coupling_size_MHz": 136, "highest_NQR_line_MHz": 71.7}, "Au3": {"Vzz_1e21_V_per_m2": 6.26, "asymmetry": 0.15, "Vzz_axis": "towards a neighbouring Au", "isotope": "197Au", "quadrupole_coupling_size_MHz": 82.8, "highest_NQR_line_MHz": 41.6}, "Au4": {"Vzz_1e21_V_per_m2": 6.38, "asymmetry": 0.09, "Vzz_axis": "at 71° to its shortest bond (to Au)", "isotope": "197Au", "quadrupole_coupling_size_MHz": 84.4, "highest_NQR_line_MHz": 42.3}}}, "structure": {"cell": {"a": 4.831, "b": 6.098, "c": 4.918}, "sites": [["Hf", "1a", 0, 0, 0], ["Zr", "1d", 0.5, 0.5, 0.3217], ["Au", "1b", 0, 0.5, 1.0013], ["Au", "1c", 0.5, 0, 0.3173], ["Au", "2g", 0, 0.2506, 0.4965], ["Au", "2h", 0.5, 0.2452, 0.8247]], "relaxed_in": "r²SCAN", "starting_structure": "a calculated one from the Open Quantum Materials Database"}, "ground_state": {"method": "r²SCAN", "program": "dft", "energy_above_hull_meV_per_atom": 0, "magnetic_order": "none"}, "notes_on_the_results": {"notes": ["By Löwdin's projections in the DFT code, Au1's d orbitals hold 9.62 electrons, and dxy + dx²−y² − (dxz + dyz)/2 − dz² is +0.01, with z along the axis of Vzz; Au2's d orbitals hold 9.62 electrons, and dxy + dx²−y² − (dxz + dyz)/2 − dz² is +0.02, with z along the axis of Vzz; Au4's d orbitals hold 9.61 electrons, and dxy + dx²−y² − (dxz + dyz)/2 − dz² is −0.03, with z along the axis of Vzz. These counts move charge from anions to cations, so they compare only between sites with like neighbours, and to about 0.03 electron. A positive imbalance makes Vzz more positive, but uneven p orbitals, which aren't counted, often outweigh it.", "The gradient at Au1, Au2, Au3 and Au4 is less sure than the known error says. Those of linear gold(I) were 11 to 38% too small, and those of square-planar gold(III) up to 1.9 mm/s off, most of all where the measured one is near zero.", "At Hf and Zr, a coarser mesh of k-points may change the gradient by up to a quarter, or by 0.04 × 10²¹ V/m² where it is small.", "Where the asymmetry is near 1, Vzz's sign and axis say little."]}, "run_times": {"this_property": ["r²SCAN single point with electric field gradients (8 atoms, 2,772 k-points): 12 min on 4 vCPUs (Intel Xeon).", "r²SCAN single point with electric field gradients on a coarser k-mesh as a check (8 atoms, 1,296 k-points): 4.3 min on 4 vCPUs (Intel Xeon).", "r²SCAN single point (8 atoms, 588 k-points): 70 s on 4 vCPUs (AMD EPYC).", "Together these used 70 vCPU-minutes."]}}